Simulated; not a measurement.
{"formula": "Zr5InGa2", "space_group": "I4/mcm", "property": "magnetic ground state among collinear orders", "method": {"name": "r²SCAN", "program": "dft", "known_error": "On metals with no moment on V to Ni or in an f shell in our tests, it told rightly whether a magnet has a net moment or is an antiferromagnet in 4 of 7, gave moments to 7 of 18 that have no magnetic order, and made weak magnets' moments several times too large. Its competing phases and elements may have used any of our builds. Put on one zero, their energies agreed within 0.13 meV per atom in nine of ten, but about one magnetic run in fifty ended in another state."}, "notes": ["The moments are spins alone, and a site's is that within a sphere whose radius is about 0.4 of its atom's shortest bond.", "A label such as Zr1 counts that element's sites, in the structure's order.", "The polarisation is averaged over about 0.1 eV.", "r²SCAN can give a metal moments that are too large, or that the real one lacks, and can choose the wrong order."], "caution": "Some of these results are doubtful; see the notes after them.", "structure": {"cell": {"a": 7.327, "c": 12.704}, "sites": [["Zr", "4c", 0, 0, 0], ["Zr", "16l", 0.1649, 0.6649, 0.1474], ["In", "4a", 0, 0, 0.25], ["Ga", "8h", 0.369, 0.869, 0]], "relaxed_in": "r²SCAN", "starting_structure": "a calculated one from the Alexandria database"}, "values": {"magnetic_order": "ferromagnetic", "kind_of_order_is_decided_in_this_method": true, "net_moment_μB_per_formula_unit": 3.53, "magnetisation_T": 0.24, "site_moments_μB": {"Zr1": 0.6, "Zr2": 0.35, "In": -0.06, "Ga": -0.05}, "spin_polarisation_at_fermi_level_percent": 0, "list_of_orders": [{"order": "parallel spins", "energy_meV_per_magnetic_atom": 0}, {"order": "spins opposed in none of the Zr2–Zr2 pairs at 3.15 Å, none at 3.42 Å and all at 3.56 Å (0.4 μB on only 4/5 of the Zr)", "energy_meV_per_magnetic_atom": 11.6}, {"order": "spins opposed in none of the Zr2–Zr2 pairs at 3.15 Å, 1/4 of the Zr1–Zr2 pairs at 3.32 Å, half of the Zr2–Zr2 pairs at 3.42 Å and 1/4 at 3.56 Å", "energy_meV_per_magnetic_atom": 14.0}, {"order": "spins opposed in all of the Zr2–Zr2 pairs at 3.15 Å, none of the Zr1–Zr2 pairs at 3.32 Å, none of the Zr2–Zr2 pairs at 3.42 Å and all at 3.56 Å (0.2 to 0.6 μB on Zr)", "energy_meV_per_magnetic_atom": 30}]}, "ground_state": {"method": "r²SCAN", "program": "dft", "energy_above_hull_meV_per_atom": 26}, "notes_on_the_results": {"notes": ["By their coarse meshes of k-points, the list's energies can be several meV off.", "This is the lowest state found from 17 collinear starts. The list's distances and energies, per Zr, are from rougher runs with fewer k-points, on the structure relaxed from parallel spins. With the two compared states relaxed and with the full k-points, the best other state lies 8.1 meV per Zr higher. The list leaves out further states, from +27 up."]}}